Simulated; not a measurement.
{"material": "amorphous SiO₂/largely crystalline HfO₂ with an oxide layer of 75% Nb and 25% Sn", "family": "dipole layers between amorphous silica and largely crystalline hafnia", "design": {"dopant": "Nb", "codopant": "Sn", "share": 25}, "added_cations_1e14_per_cm2": {"Nb": 5.44, "Sn": 1.81}, "method": "Learned potentials made this structure. NEP89 quenched the two films, and PET-MAD relaxed them, and then, with every mass set to 25 u, melted the middle of the stack at 5000 K, held it at 3200 K for 4.5 ps, cooled it to 1400 K in 9 ps and then to 100 K, and relaxed it. r²SCAN at 500 eV (PAW, Γ point, dipole correction) then relaxed it for up to 12 steps, towards 0.12 eV/Å. Atoms tagged 0 stayed where the potentials put them, and those tagged 2 moved as one body. The undoped stacks' and crystalline oxides' values were calculated beforehand in the DFT code, with the same PAW files. A threshold shift is the vacuum step of a blank, which is the same stack with a layer of HfO₂, less this stack's.", "check_against_measurements": "This method missed its check: for six elements, differences between mean shifts were 0.32 V off, where 0.25 was allowed and predicting no change gives 0.44. That supports a large change's direction, and not its size. The other quantities are unchecked. No measured shift was compared for Nb. No measured shift was compared for Sn.", "limits": "There is no silicon channel, gate metal or fixed charge, and the layer was put at the interface by hand. The potentials have no explicit long-range electrostatics. PET-MAD's energies favour large dipoles more than r²SCAN's do, so it probably exaggerates differences between layers. The slab's free faces can set its gap. The melt's height is fixed by an assumed volume for each oxide, which the added thickness mostly repeats.", "note": "This is one small glass. Its step scatters from glass to glass by 0.6 to 1.2 V, depending on the layer, so only the mean of many is a prediction. A state's shares are as the DFT code divides it among the atoms, and another division would give other shares.", "zero_of_the_shifts": "The blank only adds HfO₂ to HfO₂, which should shift nothing, yet its vacuum step lies 0.26 ± 0.05 V from that of the stack with no layer, for an unknown cause. So the zero of these shifts is unsure by about that much, and those from the blank were mostly more negative than the measured ones. This layer's mean shift is negative from the blank and positive from the stack with no layer, so the calculation doesn't show which way it moves a threshold.", "threshold_shift_of_all_cells_V": {"mean": -0.261, "standard_error": 0.077, "cells": 123, "mean_from_the_stack_with_no_layer": 0.012}, "r2SCAN": {"vacuum_step_hafnia_less_silica_eV": -1.069, "slab_gap_eV": 2.974, "highest_filled_state_shares": {"O": 0.95, "Si": 0.0, "Hf": 0.05, "Nb": 0.0, "Sn": 0.0}, "lowest_empty_state_shares": {"O": 0.34, "Si": 0.02, "Hf": 0.02, "Nb": 0.53, "Sn": 0.1}, "threshold_shift_V": -0.198, "largest_force_left_eV_per_angstrom": 0.112, "dopants": {"Nb": {"effective_coordination_number": 4.61, "oxygen_bond_angstrom": 1.917, "share_of_its_oxygens_on_Si": 0.42, "share_of_its_oxygens_on_Hf": 0.38}, "Sn": {"effective_coordination_number": 4.46, "oxygen_bond_angstrom": 1.97, "share_of_its_oxygens_on_Si": 0.67, "share_of_its_oxygens_on_Hf": 0.11}}, "Si_O_Si_bridges": 38, "oxygens_on_one_Si": 20, "O_O_bonds": 0}, "structure_from_the_learned_potentials": {"cell_angstrom": [10.5, 10.5, 30.0], "elements": "O O Si O O O O O O Si Si O Si Si Si O O O Si O O O Si O O O Si Si O O Si O O O Si O Si O O Si O O O O O Si O Si O Si Si O O Si Si Si O O O O O Si O O O O Si Si O O O O Hf O O Hf Hf O O Hf O O O Hf O O O O O O O O O Hf O O O Hf Hf O O Hf O Hf O O Hf O Hf O Hf O O O Hf O Hf Hf O O O O O Hf Hf O Hf Hf Hf Hf O O O O O O Hf O O O O Hf O O O O O O O O Nb Nb O O O Nb Nb Nb O O O Nb O O O Sn O Sn O O O", "tags": "011110111000001011111011111000010110111000100010011000110110111011010101211221211111222112112222112221111222212121111222221121121111112211222222111111111111111111111111111", "positions_angstrom": [[4.499, 5.243, 8.227], [2.108, 2.705, 9.78], [5.661, 6.295, 12.153], [0.647, 6.648, 12.65], [1.247, 8.593, 11.04], [5.368, 9.921, 8.057], [5.589, 2.305, 20.73], [8.572, 0.553, 10.601], [9.145, 7.47, 10.964], [0.792, 3.009, 8.878], [7.914, 2.068, 6.603], [8.447, 5.785, 8.736], [2.76, 0.124, 5.863], [0.438, 2.083, 6.093], [9.221, 6.021, 10.119], [2.792, 8.955, 5.449], [1.348, 4.246, 11.684], [8.868, 4.828, 11.144], [0.98, 5.106, 12.984], [6.333, 4.896, 12.575], [0.366, 6.206, 10.02], [0.823, 3.657, 5.708], [2.001, 10.02, 10.938], [6.044, 0.802, 10.069], [6.875, 9.965, 12.327], [9.993, 2.69, 9.809], [2.478, 1.358, 13.29], [3.788, 9.513, 8.25], [1.086, 4.467, 8.159], [6.609, 2.054, 5.598], [2.963, 7.455, 6.28], [3.813, 4.417, 10.664], [4.731, 3.863, 5.973], [5.75, 2.111, 15.886], [5.003, 4.983, 9.737], [4.02, 1.155, 5.444], [2.64, 3.435, 11.116], [4.259, 6.357, 12.952], [0.673, 6.989, 16.003], [8.201, 5.135, 7.279], [9.337, 1.757, 5.85], [6.716, 5.608, 6.71], [0.995, 1.906, 13.634], [8.079, 3.522, 7.307], [2.84, 0.066, 7.482], [6.01, 0.874, 8.472], [5.457, 6.349, 10.526], [5.057, 2.26, 6.13], [9.622, 5.495, 6.509], [9.892, 1.449, 10.88], [6.406, 3.504, 15.386], [3.342, 8.028, 7.757], [1.396, 0.926, 5.402], [5.08, 5.308, 6.698], [1.786, 6.624, 17.12], [0.291, 7.352, 11.209], [7.493, 1.018, 7.794], [9.452, 2.17, 12.301], [6.655, 7.454, 12.622], [1.676, 6.366, 6.297], [6.25, 3.943, 9.712], [7.232, 8.756, 13.342], [0.739, 0.57, 10.718], [4.261, 6.503, 5.9], [3.184, 9.808, 9.818], [2.897, 5.645, 16.407], [0.707, 5.04, 6.646], [7.096, 0.666, 11.297], [0.707, 1.94, 7.675], [3.177, 2.444, 12.278], [5.08, 1.998, 7.743], [6.847, 2.027, 12.134], [9.094, 4.749, 23.058], [0.265, 2.937, 18.969], [0.278, 8.044, 19.1], [3.842, 2.162, 24.164], [7.342, 2.163, 24.166], [8.351, 0.892, 16.571], [5.591, 6.111, 24.539], [2.03, 9.216, 19.046], [1.912, 10.35, 20.884], [5.672, 10.315, 21.044], [5.501, 7.443, 20.319], [8.993, 8.967, 19.235], [0.338, 8.885, 22.782], [9.095, 3.307, 24.588], [3.842, 8.885, 22.78], [9.309, 9.124, 17.146], [2.236, 4.903, 13.975], [3.846, 6.163, 22.58], [5.555, 4.958, 21.0], [3.947, 4.826, 19.013], [7.336, 8.884, 22.781], [9.086, 9.997, 23.066], [7.34, 6.165, 22.58], [9.087, 0.863, 24.538], [1.976, 5.013, 20.847], [0.436, 6.537, 20.44], [5.59, 10.001, 23.069], [7.346, 3.634, 22.772], [2.091, 3.304, 24.582], [0.392, 1.334, 20.454], [2.055, 0.301, 17.203], [5.594, 3.661, 19.31], [6.632, 4.406, 16.736], [0.342, 6.165, 22.579], [5.594, 4.751, 23.057], [5.59, 0.866, 24.545], [0.339, 7.408, 24.169], [7.3, 2.416, 18.758], [3.84, 7.409, 24.168], [5.108, 4.373, 14.782], [9.086, 8.553, 24.593], [2.648, 7.907, 17.623], [8.939, 3.728, 19.26], [2.317, 7.602, 20.444], [7.221, 6.523, 20.498], [0.34, 2.162, 24.162], [2.09, 6.109, 24.535], [3.844, 3.633, 22.77], [2.09, 0.862, 24.536], [0.338, 0.914, 22.579], [3.246, 1.236, 14.742], [7.31, 1.007, 20.534], [7.336, 7.409, 24.17], [8.797, 8.708, 13.735], [2.1, 3.868, 18.94], [2.09, 9.996, 23.064], [6.57, 0.961, 17.402], [3.896, 6.327, 20.5], [2.363, 2.258, 20.186], [9.028, 2.25, 20.702], [0.208, 9.996, 15.283], [9.065, 10.248, 20.908], [3.848, 0.914, 22.581], [2.09, 8.552, 24.591], [3.998, 0.886, 20.433], [0.078, 0.145, 18.784], [7.337, 0.915, 22.582], [0.342, 3.634, 22.768], [5.587, 8.556, 24.598], [2.094, 4.748, 23.057], [9.09, 6.111, 24.537], [5.593, 3.309, 24.583], [7.85, 3.217, 14.616], [9.346, 5.024, 20.734], [3.771, 7.655, 15.028], [4.944, 10.259, 16.766], [2.659, 2.953, 17.161], [1.23, 5.722, 18.432], [3.756, 5.663, 14.691], [7.718, 5.966, 17.213], [8.994, 7.557, 20.783], [7.324, 10.262, 18.891], [8.325, 6.741, 15.681], [5.072, 8.473, 16.017], [9.768, 2.721, 14.147], [3.439, 1.375, 16.654], [6.357, 8.947, 14.732], [7.165, 4.965, 19.164], [5.807, 7.107, 16.903], [10.206, 0.46, 16.751], [10.237, 4.482, 13.848], [2.557, 10.464, 12.416], [10.346, 2.203, 15.88], [9.716, 8.178, 15.416], [4.716, 1.866, 18.353], [7.287, 3.739, 11.379], [7.823, 7.335, 18.591], [9.196, 4.924, 17.605], [3.822, 9.94, 19.166]]}, "structure_after_r2SCAN": {"cell_angstrom": [10.5, 10.5, 30.0], "elements": "O O Si O O O O O O Si Si O Si Si Si O O O Si O O O Si O O O Si Si O O Si O O O Si O Si O O Si O O O O O Si O Si O Si Si O O Si Si Si O O O O O Si O O O O Si Si O O O O Hf O O Hf Hf O O Hf O O O Hf O O O O O O O O O Hf O O O Hf Hf O O Hf O Hf O O Hf O Hf O Hf O O O Hf O Hf Hf O O O O O Hf Hf O Hf Hf Hf Hf O O O O O O Hf O O O O Hf O O O O O O O O Nb Nb O O O Nb Nb Nb O O O Nb O O O Sn O Sn O O O", "tags": "011110111000001011111011111000010110111000100010011000110110111011010101211221211111222112112222112221111222212121111222221121121111112211222222111111111111111111111111111", "positions_angstrom": [[4.499, 5.243, 8.227], [2.17, 2.75, 9.715], [5.952, 6.532, 11.973], [0.684, 6.683, 12.595], [1.347, 8.656, 11.12], [5.368, 9.921, 8.057], [6.157, 2.395, 20.424], [8.641, 0.572, 10.609], [9.241, 7.524, 10.869], [0.792, 3.009, 8.878], [7.914, 2.068, 6.603], [8.447, 5.785, 8.736], [2.76, 0.124, 5.863], [0.438, 2.083, 6.093], [9.372, 6.093, 10.017], [2.792, 8.955, 5.449], [1.415, 4.292, 11.583], [9.155, 4.854, 11.027], [1.128, 5.157, 12.9], [6.772, 5.233, 12.459], [0.509, 6.351, 9.904], [0.823, 3.657, 5.708], [2.104, 10.066, 10.943], [6.105, 0.813, 10.079], [7.009, 10.289, 12.531], [10.029, 2.671, 9.832], [2.728, 1.46, 13.194], [3.788, 9.513, 8.25], [1.086, 4.467, 8.159], [6.609, 2.054, 5.598], [2.963, 7.455, 6.28], [3.876, 4.564, 10.645], [4.731, 3.863, 5.973], [6.06, 2.138, 15.723], [5.082, 5.057, 9.707], [4.02, 1.155, 5.444], [2.732, 3.517, 11.021], [4.558, 6.49, 12.777], [1.106, 7.083, 15.79], [8.201, 5.135, 7.279], [9.337, 1.757, 5.85], [6.716, 5.608, 6.71], [1.277, 2.024, 13.599], [8.079, 3.522, 7.307], [2.84, 0.066, 7.482], [6.01, 0.874, 8.472], [5.64, 6.444, 10.369], [5.057, 2.26, 6.13], [9.622, 5.495, 6.509], [9.979, 1.426, 10.905], [6.659, 3.563, 15.253], [3.342, 8.028, 7.757], [1.396, 0.926, 5.402], [5.08, 5.308, 6.698], [2.219, 6.674, 16.891], [0.375, 7.425, 11.159], [7.493, 1.018, 7.794], [9.642, 2.094, 12.363], [6.835, 7.81, 12.313], [1.676, 6.366, 6.297], [6.308, 3.991, 9.676], [7.439, 8.924, 13.3], [0.838, 0.586, 10.693], [4.261, 6.503, 5.9], [3.248, 9.809, 9.807], [3.251, 5.613, 16.189], [0.707, 5.04, 6.646], [7.179, 0.807, 11.306], [0.707, 1.94, 7.675], [3.362, 2.537, 12.141], [5.08, 1.998, 7.743], [7.003, 2.247, 12.016], [9.621, 4.828, 22.77], [0.787, 3.002, 18.73], [0.803, 8.128, 18.822], [4.37, 2.241, 23.875], [7.87, 2.242, 23.877], [8.762, 0.765, 16.06], [6.118, 6.19, 24.25], [2.551, 9.284, 18.796], [2.398, 10.41, 20.577], [6.205, 10.396, 20.749], [6.039, 7.505, 20.011], [9.501, 9.011, 18.976], [0.866, 8.965, 22.494], [9.622, 3.386, 24.299], [4.369, 8.964, 22.491], [9.785, 9.144, 16.885], [2.5, 5.041, 13.732], [4.373, 6.242, 22.291], [6.079, 5.033, 20.701], [4.451, 4.88, 18.74], [7.864, 8.963, 22.492], [9.614, 10.077, 22.777], [7.867, 6.244, 22.291], [9.615, 0.942, 24.249], [2.505, 5.081, 20.578], [0.955, 6.611, 20.17], [6.117, 10.08, 22.78], [7.874, 3.714, 22.483], [2.618, 3.383, 24.293], [0.89, 1.404, 20.181], [2.526, 0.258, 16.971], [6.108, 3.716, 18.956], [6.851, 4.445, 16.629], [0.87, 6.244, 22.29], [6.122, 4.83, 22.768], [6.118, 0.945, 24.256], [0.866, 7.487, 23.88], [7.836, 2.434, 18.394], [4.368, 7.488, 23.88], [5.415, 4.376, 14.533], [9.613, 8.632, 24.304], [3.203, 7.91, 17.364], [9.458, 3.768, 18.956], [2.842, 7.652, 20.165], [7.741, 6.562, 20.223], [0.868, 2.241, 23.874], [2.617, 6.188, 24.246], [4.372, 3.712, 22.481], [2.618, 0.942, 24.247], [0.865, 0.993, 22.29], [3.622, 1.324, 14.557], [7.827, 1.079, 20.236], [7.864, 7.488, 23.881], [9.038, 8.848, 13.58], [2.605, 3.93, 18.712], [2.617, 10.075, 22.775], [7.12, 0.932, 17.074], [4.438, 6.389, 20.217], [2.872, 2.326, 19.947], [9.52, 2.329, 20.42], [0.705, 9.974, 14.998], [9.6, 10.321, 20.627], [4.375, 0.993, 22.292], [2.617, 8.631, 24.302], [4.547, 0.964, 20.124], [0.512, 0.227, 18.494], [7.865, 0.994, 22.293], [0.87, 3.713, 22.479], [6.115, 8.635, 24.309], [2.621, 4.827, 22.768], [9.618, 6.19, 24.248], [6.12, 3.388, 24.294], [8.123, 3.315, 14.549], [9.876, 5.096, 20.417], [4.122, 7.64, 14.877], [5.388, 10.297, 16.563], [3.151, 2.948, 16.971], [1.655, 5.787, 18.205], [4.069, 5.696, 14.453], [8.126, 5.966, 16.959], [9.505, 7.63, 20.516], [7.854, 10.305, 18.602], [8.72, 6.784, 15.433], [5.316, 8.416, 16.025], [10.014, 2.734, 14.147], [3.935, 1.383, 16.45], [6.647, 8.838, 14.731], [7.704, 4.992, 18.914], [6.182, 7.065, 16.808], [10.7, 0.42, 16.481], [10.477, 4.498, 13.839], [2.736, 10.548, 12.361], [10.708, 2.243, 15.87], [10.112, 8.201, 15.13], [5.188, 1.878, 18.163], [7.48, 3.925, 11.249], [8.378, 7.327, 18.303], [9.583, 4.854, 17.202], [4.355, 9.944, 18.93]]}, "run_times": ["melt and quench of 2 cells with the learned potential PET-MAD, 64 runs (171 atoms): 3,361 to 6,929 s each on 4 vCPUs (AMD EPYC, Intel Xeon).", "r²SCAN relaxation, 128 runs (171 atoms): 155 to 892 s each on 16 vCPUs (AMD EPYC, Intel Xeon).", "HSE06 single point, 4 runs (171 atoms): 633 to 824 s each on 16 vCPUs (AMD EPYC, Intel Xeon)."]}